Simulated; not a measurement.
{"formula": "C10H6Cl6CoN2", "space_group": "P-4b2", "property": "refractive index and optical absorption", "method": {"name": "r²SCAN+rVV10 by independent particles, moved to HSE06's gap, without excitons, local fields, phonons or spin–orbit coupling", "program": "dft", "known_error": "We have no test on magnets, and in our tests on 54 other crystals with direct gaps over 1.2 eV, it missed the refractive index measured below the gap by 3% on average."}, "notes": ["The onsets share the error of HSE06's gap. In our tests on 44 magnetic insulators of 3d metals, HSE06 missed the measured gap, mostly an edge of absorption, by 0.7 eV on average, and was usually too wide.", "The remaining notes are on the crystal's structure and ground state.", "Without a U, the gap in r²SCAN+rVV10 of a compound with moments on an open d shell can be several times too narrow.", "r²SCAN+rVV10 can choose the wrong magnetic order, or give one to a crystal that really has none."], "caution": "Some of these results are doubtful; see the notes after them.", "structure": {"cell": {"a": 13.591, "c": 3.597}, "sites": [["Co", "2c", 0, 0.5, 0], ["C", "4g", 0.243, 0.743, 0], ["C", "8i", 0.0901, 0.296, 0.1025], ["C", "8i", 0.1614, 0.223, 0.1103], ["N", "4g", 0.3882, 0.8882, 0], ["H", "4g", 0.1867, 0.6867, 0], ["H", "8i", 0.015, 0.281, 0.1841], ["Cl", "4h", 0.0861, 0.5861, 0.5], ["Cl", "8i", 0.1066, 0.87, 0.7389]], "relaxed_in": "r²SCAN+rVV10", "starting_structure": "a measured one from the Crystallography Open Database"}, "values": {"refractive_index_at_long_wavelengths": 1.78, "electronic_permittivity": 3.17, "refractive_index_at_589_nm": 1.81, "refractive_index_at_589_nm_by_polarisation": {"across c": 1.88, "along c": 1.66}, "birefringence_at_long_wavelengths": 0.207, "birefringence_at_589_nm": 0.222, "abbe_number": 36, "onset_of_direct_absorption_at_1_per_μm_eV": 4.35, "onset_above_band_gap_eV": 0.36, "direct_absorption_at_589_nm_per_μm": 0, "efficiency_of_an_ideal_solar_cell_0.5_μm_thick_by_direct_absorption_percent": 0.0}, "ground_state": {"method": "r²SCAN+rVV10", "program": "dft", "energy_above_hull_meV_per_atom": 232, "magnetic_order": "antiferromagnetic"}, "notes_on_the_results": {"notes": ["Every transition is moved up by 2.25 eV, which makes the least direct gap 3.99 eV, as in HSE06. That is also its band gap.", "The transition across r²SCAN+rVV10's least direct gap is forbidden or nearly so: its Kane energy 2|p|²/m is under 0.01 eV. The first transition at that point whose mean Kane energy is 1 eV or more lies 2.51 eV higher.", "Direct absorption that is under 1 per μm, but can still matter in a thick piece, begins at the least direct gap of 3.99 eV.", "Some polarisation reaches 1 per μm at 4.05 eV, but from 4.09 to 4.33 eV none does, and only at 4.61 eV do they all. By axis, it is first reached at 4.60 eV across c and 4.05 eV along c. In between, the strongest absorption falls back to 0.00 per μm, at 4.24 eV.", "Up to 11 eV, the mean ε₂, smoothed, has 5 peaks, of which the lowest in energy and the most prominent are 0.57 at 5.3 eV, 5.1 at 7.1 eV, 5.0 at 7.7 eV and 2.1 at 10.5 eV.", "The shift exceeds the gap that it corrects, so the strength of the absorption near the edge is uncertain. Where that absorption is strong, the index is uncertain too, even at long wavelengths. In a magnet one shift for all transitions is crude, and those within an ion's own shell, which colour many such crystals, are missing. Its magnetic order, with its orbitals, has less symmetry than the given structure, and so adds to any difference between polarisations. Domains, or warmth, would average that part out. Local fields would lower the index and the absorption most for light polarised perpendicular to its chains.", "The order of its spins splits polarisations that the given structure makes alike, so the spread of the onsets is unsure, and the birefringence may owe something to that order.", "A weaker band lies below the main absorption, and the onset at 1 per μm may be either's.", "The remaining notes are on the crystal's structure and ground state.", "In its magnetic order, a distortion strains the crystal by up to 0.3% and shifts atoms by up to 0.03 Å, which is averaged out in the structure that is given."]}, "run_times": {"this_property": ["HSE06 single point with band energies (100 atoms, 6 k-points, bands at 1 k-point, spin-polarised): 3.6 min on 32 vCPUs (AMD EPYC).", "r²SCAN+rVV10 single point with independent-particle optics (100 atoms, 48 k-points, 307 empty bands, spin-polarised): 3.1 h on 32 vCPUs (AMD EPYC).", "r²SCAN+rVV10 single point with independent-particle optics (100 atoms, 48 k-points, 1 k-point for the optics, 158 empty bands, spin-polarised): 15 min on 16 vCPUs (AMD EPYC).", "Together these used 105 vCPU-hours."]}}